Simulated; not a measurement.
{"formula": "Zr4AuSnC2", "space_group": "P-6m2", "property": "Bader charges", "method": {"name": "r²SCAN, with Bader's analysis of the density", "program": "our DFT code", "known_error": "In our tests on over 100 crystals, our DFT code's and VASP's mean charges of an element differed by 0.01 e in the median, and by about 0.3 e at most, in perchlorates, where our DFT code's match a calculation with all the electrons."}, "notes": ["Sites are numbered by element in the order of the structure's list, and are given only where an element's atoms differ by 0.05 e or more.", "A Bader charge is not an oxidation state: in a salt it's usually smaller, and in an alloy it also counts how the atoms share the space.", "Our own script averages the atoms' charges, and gives any maximum of the density on a bond between two like atoms of a non-metal or metalloid to those atoms.", "Electrons between the atoms, as in an electride, count as an atom's unless the density has a maximum there.", "The values leave out spin–orbit coupling."], "caution": "The crystal's structure or ground state is in some doubt; see the notes after the results.", "values": {"mean_charges_e": {"Zr": 1.68, "Au": -1.32, "Sn": -0.99, "C": -2.2}, "charges_of_unlike_sites_e": {"Zr1": 1.6, "Zr2": 1.75}, "mean_basin_volumes_Å3": {"Zr": 13.8, "Au": 26.8, "Sn": 28.7, "C": 14.9}}, "structure": {"cell": {"a": 3.358, "c": 14.385}, "sites": [["Zr", "2g", 0, 0, 0.3314], ["Zr", "2h", "1/3", "2/3", 0.1554], ["Au", "1a", 0, 0, 0], ["Sn", "1d", "1/3", "2/3", 0.5], ["C", "2i", "2/3", "1/3", 0.2443]], "relaxed_in": "r²SCAN", "starting_structure": "a calculated one from the Open Quantum Materials Database"}, "ground_state": {"method": "r²SCAN", "program": "our DFT code", "energy_above_hull_meV_per_atom": 44, "magnetic_order": "ferromagnetic", "kind_of_order_is_decided_in_this_method": false}, "notes_on_the_results": {"notes": ["The remaining notes are on the crystal's structure and ground state.", "The magnetic order is undecided, since a rougher run with opposed spins, which are slight within the atomic spheres, ended near or below parallel spins and wasn't followed up. DFT often gives a metal weak moments that the real one lacks, so this one's may not be real."]}, "run_times": {"this_property": ["Our DFT code, r²SCAN single point with Bader charges (8 atoms, 900 k-points, spin-polarised): 84 s on 4 vCPUs (AMD EPYC)."]}}